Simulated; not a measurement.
{"fragment": "cyclo[CCCH2CHCHCCH2CH]", "formula": "C8H7", "face": "Rh(211)", "about": "Part of a network of reactions for the thermal atomic layer deposition of Rh on itself. The slab was cut from the crystal at rev-vdW-DF2's lattice (a = 3.811 Å), and is 8.4 Å thick, with its lowest 50% of atoms held. It has (111) terraces three atoms wide, between (100) steps. In rev-vdW-DF2's tests of this slab with Cl, CO and an adatom, a finer k-mesh than the energies' moved an energy of adsorption by up to 0.02 eV (1.3%), a wider cell (where the site was the same) by 0.006 eV (0.4%), and more held layers by 0.03 eV (1.7%), where the percentages are of those energies' mean size. The clean slab has no moment in rev-vdW-DF2, but r²SCAN+rVV10 has a magnetic state that is 2 meV an atom lower, which isn't used.", "method": "Plane-wave PAW DFT. rev-vdW-DF2 made the structures and vibrations, from starts that learned potentials proposed, and r²SCAN+rVV10, optB88-vdW and RPBE are single points on those structures. optB88-vdW is close kin to rev-vdW-DF2, so their agreement shows little, and RPBE has no dispersion, so it binds large fragments too weakly. A star marks what is adsorbed. Each fragment is alone in its cell on a clean face, where a film that grows is crowded and rough. Energies are electronic, with no zero-point energy unless they say so. The slab is Rh72, with its lowest 36 atoms held, in a cell of 1.07 nm² by 25 Å, with a dipole correction. Its k-mesh is 2×2 shifted for structures and 3×3 for energies, which are extrapolated from a Gaussian smearing of 0.2 eV. Each energy had a search for lower electronic states. rev-vdW-DF2's also tested for a magnet, and the other methods have spin only where it found one. Free molecules and solids were relaxed in rev-vdW-DF2 too, in cells and meshes of their own, and each method has one cutoff for them and the slab. Atoms count as bonded within 1.22 times the sum of their covalent radii plus 0.1 Å, and hollows of different stacking aren't told apart. Wavenumbers are with the slab held still, so by the reduced mass the stretch of a bond to one of its atoms is too low, by up to about half where that atom is much the lighter.", "search": "The learned potential PET-MAD relaxed 112 starts, which were made by docking it at random sites. It then tried 96 changes to the lowest. Another learned potential relaxed 144 more starts. DFT relaxed 4 of the proposed structures.", "known_errors": ["Against 9 binding energies of H, O and small molecules on Ru, Rh and Ir, derived from measurements, the mean absolute error was 0.33 eV (29% of the mean size) in rev-vdW-DF2, 0.49 (43%) in r²SCAN+rVV10, 0.33 (29%) in optB88-vdW and 0.29 (25%) in RPBE. In rev-vdW-DF2, all of them were too strong. RPBE's error is mostly that of NH₃ and two alkanes, which it binds too weakly or not at all. In rev-vdW-DF2, 7 differences between them of over 0.2 eV (0.61 on average) were 25% off, and 100% had the right sign. So rev-vdW-DF2 missed our pass mark (0.2 eV and 25%, with differences under 50% off and 85% right in sign). Trends between faces are barely tested. No measured case had a halogen, a precursor or a large ligand, or was on Mo or a compound.", "A random 75 early fragments were searched again, about three times as hard and from another seed. In rev-vdW-DF2 that found a state over 0.1 eV lower (3% of a mean formation energy) in 6 of them, by at most 0.8 eV. The larger ones among them had had about 50 to 65 starts on PET-MAD, where later ones have 112."], "first_starts_that_became_something_else_on_PET-MAD": {"cyclo[CCCH2CHCCCH2CH]* + H*": 9, "cyclo[CCCCH2CCHCHCH2]* + H*": 3, "[C]1[C][CH]2[CH2][C]2[CH][CH][CH2]1*": 1, "[C]1[CH][CH2][C]2[CH][CH][CH2][C]12*": 1, "others": 2}, "formation_energy_eV": {"reaction": "8 CH4(g) → cyclo[CCCH2CHCHCCH2CH]* + 12.5 H2(g)", "rev-vdW-DF2": 7.67, "r²SCAN+rVV10": 8.53, "optB88-vdW": 7.88, "RPBE": 11.0, "range": "3.33 eV, 38% of their mean size (0.86 eV without RPBE)", "signs": "agree"}, "in_rev-vdW-DF2": {"bonded": "C to 2 Rh (×3); C to 1 Rh (×3)", "bonds_to_the_slab_Å": {"C1–Rh(s)": [2.06, 2.12], "C2–Rh(s)": [2.08, 2.16], "C6–Rh(s)": [2.16], "C8–Rh(s)": [2.12], "C10–Rh(s)": [2.06, 2.08], "C14–Rh(s)": [2.27]}, "own_bonds_Å": {"C1–C2": 1.46, "C2–C3": 1.53, "C3–C6": 1.55, "C6–C8": 1.49, "C8–C10": 1.47, "C10–C11": 1.52, "C1–C14": 1.48, "C11–C14": 1.53}, "bader_charge_e": -0.63, "bader_charges_e": {"C1": -0.22, "C2": -0.2, "C3": 0.05, "C6": -0.08, "C8": -0.11, "C10": -0.21, "C11": 0.05, "C14": -0.08}, "work_function_eV": {"clean": 5.15, "with_it": 4.46}, "d_band_centre_of_the_bonded_atoms_when_clean_eV": -1.75, "largest_move_of_a_slab_atom_Å": 0.21, "wavenumbers_cm-1": "156 188 195 269 299 310 330 355 369 391 403 446 538 567 646 675 687 758 774 822 840 888 923 942 971 1000 1039 1080 1114 1159 1182 1195 1220 1261 1269 1305 1383 1413 2823 2871 2878 2919 2946 2966 2973", "poses_and_their_eV_above_it_on_the_structures_mesh": [["C to 2 Rh (×3); C to 1 Rh (×3)", 0.0], ["C to 2 Rh (×3); C to 1 Rh (×3)", 0.05], ["C to 3 Rh; C to 2 Rh (×2); C to 1 Rh (×3)", 0.27], ["C to 2 Rh (×4); C to 1 Rh (×2); H to 1 Rh", 0.48]], "structure_Å": "C1 0.00 0.00 0.52; C2 1.11 -0.94 0.59; C3 2.17 -1.03 1.68; H4 1.73 -0.77 2.66; H5 2.48 -2.09 1.76; C6 3.48 -0.23 1.48; H7 4.29 -0.67 2.07; C8 3.47 1.26 1.58; H9 4.16 1.69 2.34; C10 2.25 1.99 1.22; C11 0.96 1.87 2.01; H12 1.11 1.20 2.89; H13 0.67 2.85 2.42; C14 -0.15 1.35 1.11; H15 -1.18 1.57 1.45; Rh(s) -0.29 0.43 -1.47; Rh(s) -1.65 -1.23 0.02; Rh(s) 1.83 -1.25 -1.34; Rh(s) 0.42 -2.92 0.04; Rh(s) 4.23 -0.44 -0.54; Rh(s) 4.63 2.09 0.01; Rh(s) 2.16 1.33 -0.73; Rh(s) 2.45 3.75 0.13; Rh(s) -0.03 2.89 -0.56"}, "run_times": ["a search for a fragment's poses with the learned potential PET-MAD (87 atoms): 515 s on 16 vCPUs (AMD EPYC).", "relaxations with a learned potential, and not DFT (87 atoms): 30 s on one shared H100.", "rev-vdW-DF2 relaxation of a slab, 5 runs (72 to 87 atoms): 34 to 237 s each on 16 vCPUs (AMD EPYC, Intel Xeon).", "rev-vdW-DF2 single point on a slab, with a search for lower electronic states, 3 runs (72 to 87 atoms): 25 to 627 s each on 16 vCPUs (AMD EPYC).", "r²SCAN+rVV10 single point on a slab, with a search for lower electronic states, 2 runs (72 to 87 atoms): 122 to 243 s each on 16 vCPUs (AMD EPYC, Intel Xeon).", "optB88-vdW single point on a slab, with a search for lower electronic states, 2 runs (72 to 87 atoms): 38 to 128 s each on 16 vCPUs (AMD EPYC, Intel Xeon).", "RPBE single point on a slab, with a search for lower electronic states, 2 runs (72 to 87 atoms): 29 to 44 s each on 16 vCPUs (AMD EPYC).", "rev-vdW-DF2 force constants of an adsorbate by finite differences in the DFT code, 3 runs (87 atoms): 581 to 766 s each on 16 vCPUs (AMD EPYC)."]}